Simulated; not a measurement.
{"formula": "Li8PdO6", "space_group": "R-3", "property": "refractive index and optical absorption", "method": {"name": "r²SCAN by independent particles, moved to HSE06's gap, without excitons, local fields, phonons or spin–orbit coupling", "program": "dft", "known_error": "In our tests on 54 crystals with direct gaps over 1.2 eV, it missed the refractive index measured below the gap by 3% on average, while Abbe numbers were about a quarter too high, and absorption near the edge was often only half the measured."}, "notes": ["If this gap lies between the filled and the empty d levels of Pd, excitations within that shell can absorb light far below it.", "The onsets share the error of HSE06's gap. We have no test on such crystals, and in our tests on nine compounds of Pd, Pt or Ir without moments, none an oxide, fluoride or chloride, HSE06 missed the measured gap by 0.3 eV on average, either way.", "Coordinates of k are in the reciprocal axes of the conventional cell.", "The remaining notes are on the crystal's structure and ground state.", "In our tests on compounds of Rh, Ir, Pd, Pt or Au with oxygen or a halogen, the gap in r²SCAN was typically 30 to 50% narrower than HSE06's, which may itself be too wide."], "structure": {"cell": {"a": 5.381, "c": 14.883}, "sites": [["Li", "6c", 0, 0, 0.342], ["Li", "18f", 0.0161, 0.3158, 0.2162], ["Pd", "3a", 0, 0, 0], ["O", "18f", 0.0123, 0.3159, 0.0799]], "relaxed_in": "r²SCAN", "starting_structure": "a calculated one, made by putting other elements into a structure from the Materials Project or the Crystallography Open Database and relaxing it with the learned potential PET-OMat"}, "values": {"refractive_index_at_long_wavelengths": 2.02, "electronic_permittivity": 4.07, "refractive_index_at_589_nm": 2.11, "refractive_index_at_589_nm_by_polarisation": {"across c": 2.09, "along c": 2.14}, "birefringence_at_long_wavelengths": 0.044, "birefringence_at_589_nm": 0.055, "abbe_number": 15, "onset_of_direct_absorption_at_1_per_μm_eV": 3.62, "onset_above_band_gap_eV": 0.1, "onset_of_direct_absorption_at_10_per_μm_eV": 3.86, "direct_absorption_at_589_nm_per_μm": 0, "efficiency_of_an_ideal_solar_cell_0.5_μm_thick_by_direct_absorption_percent": 0.9}, "ground_state": {"method": "r²SCAN", "program": "dft", "energy_above_hull_meV_per_atom": 4, "magnetic_order": "none"}, "notes_on_the_results": {"notes": ["Every transition is moved up by 1.38 eV, which makes the least direct gap 3.52 eV, as in HSE06. That is also its band gap.", "The transition across r²SCAN's least direct gap, at the zone-boundary point k = (0, 0.5, 1), is forbidden or nearly so: its Kane energy 2|p|²/m is under 0.01 eV. The first transition at that point whose mean Kane energy is 1 eV or more lies 2.12 eV higher.", "The polarisations' onsets lie close together: their spread, from where one reaches 1 per μm to where all do, is 0.04 eV.", "Up to 11 eV, the mean ε₂, smoothed by 0.1 eV, has peaks of 6.5 at 5.1 eV, 5.2 at 6.7 eV and 2.3 at 10.2 eV."]}, "run_times": {"this_property": ["HSE06 single point with band energies (15 atoms, 98 k-points, bands at 2 k-points): 15 s on 16 vCPUs (AMD EPYC).", "r²SCAN single point with independent-particle optics (15 atoms, 162 k-points, 81-point k-mesh for the optics, 78 bands, k·p interpolation between the k-points): 20 s on 4 vCPUs (AMD EPYC).", "r²SCAN single point with independent-particle optics (15 atoms, 162 k-points, 1 k-point for the optics, 25 empty bands): 8 s on 4 vCPUs (AMD EPYC).", "Together these used 5.9 vCPU-minutes."]}}